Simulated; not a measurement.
{"formula": "Sc2CoSi2", "space_group": "C2/m", "property": "core-level shift in X-ray photoemission", "of": {"line": "Co 2p", "reference": "CoTe₂, in space group 164"}, "method": {"name": "r²SCAN without spin–orbit coupling, with a core electron lifted to the Fermi level on one atom in a supercell of 100 atoms, and the valence electrons relaxed (ΔSCF). Our own script subtracts the reference crystal's result", "program": "VASP 6.6.1", "known_error": "Our only tests on magnets were ten lines of Fe, Co, Ni, NiO, Co₃Sn₂S₂, CuBi₂O₄ and VN (to which r²SCAN gives moments), of which divalent Cu's lay 1.5 eV below the measured one, and the others from 0.7 below to 0.4 above, while in ionic oxides without moments most lines were about 1 eV too high."}, "notes": ["A positive shift is a higher binding energy than the reference's. The initial-state part is from the level's depth in the ground state, and the screening part is positive where the hole is screened less well than in the reference. Satellites, vibrations and surfaces are left out.", "The level's depth is from the crystal's own cell, and the screening part from two runs of the supercell with the same settings, with the hole and without. There the hole's atom is a species of its own, and the others may have softer PAW files.", "The reference was calculated at its structure as relaxed in r²SCAN+rVV10.", "The remaining notes are on the crystal's structure and ground state.", "r²SCAN puts the magnetic metals Cr, Fe and Co too low in energy beside many of their compounds, so one that has been made can seem unstable, most of all where that element is among its competing phases.", "r²SCAN can give a metal moments that are too large, or that the real one lacks, and can choose the wrong order."], "caution": "The crystal's structure or ground state is in some doubt; see the notes after the results.", "structure": {"cell": {"a": 9.822, "b": 3.961, "c": 9.418, "beta": 118.83}, "sites": [["Sc", "4i", 0.0009, 0, 0.3284], ["Sc", "4i", 0.1852, 0, 0.103], ["Co", "4i", 0.2728, 0, 0.6256], ["Si", "4i", 0.3543, 0, 0.432], ["Si", "4i", 0.4915, 0, 0.1256]], "relaxed_in": "r²SCAN", "starting_structure": "a calculated one from the Materials Project"}, "values": {"binding_energy_from_the_fermi_level_eV": 778.19, "binding_energy_shift_eV": 0.13, "initial_state_part_eV": 0.36, "screening_part_eV": -0.24, "counted_from": "the Fermi level", "reference_counted_from": "the Fermi level"}, "ground_state": {"method": "r²SCAN", "program": "our DFT code", "energy_above_hull_meV_per_atom": 2, "magnetic_order": "ferrimagnetic", "kind_of_order_is_decided_in_this_method": false}, "notes_on_the_results": {"notes": ["The spins were started in the crystal's ferrimagnetic order. The reference, CoTe₂, is calculated with no moments allowed, so any shift includes what the moments themselves do. The calculated moment on Co, if it is real, would split the line into a multiplet. That is left out, since the level is averaged over both spins, so a spectrum's tallest peak may lie elsewhere. The hole changes its atom's valence moment from 0.7 to 0.1 μB. A real line then has satellites, and this is the energy of its best screened part.", "The remaining notes are on the crystal's structure and ground state.", "The magnetic order is undecided, since the lowest states are too close to rank with confidence.", "In its magnetic order, a distortion shifts atoms by up to 0.01 Å, which is averaged out in the structure that is given."]}, "run_times": {"this_property": ["VASP, r²SCAN ground state with its core levels, 2 runs: 1.9 min (3 atoms, 3,600 k-points) and 54 min (20 atoms, 300 k-points, spin-polarised) on 16 vCPUs (AMD EPYC).", "VASP, r²SCAN ΔSCF core-level binding energy from a ground state and a core-hole run, 2 runs: 18 min (54 atoms, 25 k-points) and 2.9 h (100 atoms, 16 k-points, spin-polarised) on 16 vCPUs (AMD EPYC).", "Together these used 66 vCPU-hours.", "Its runs, timed or not, include those on its reference."]}}